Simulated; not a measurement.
{"formula": "Hg0.933Ti0.067Se", "space_group": "F-43m", "property": "random alloy", "of": {"alloy": "Hg1-xTixSe", "x": 0.067}, "method": {"name": "r²SCAN+rVV10 on a special quasirandom cell of 60 atoms, at 0 K and without the entropy of mixing", "program": "The DFT code, and icet 4.0 for the arrangement", "known_error": "We have no test on such alloys, and in our tests on eight alloys of two metals, the mixing energy missed the measured or fitted one by 17 meV per atom on average, and by 48 in Cu–Au."}, "notes": ["In our tests two codes' mixing energies differed by up to 1.3 meV per atom, which here would be 0.04 eV in the interaction parameter.", "The cell's spins were started in the ferromagnetic order that was found for TiSe. No other start was tried, so a lower state may exist, and a real alloy's spins may be disordered. The mixing energy is taken from each end member's own lowest state, which for HgSe has no moments.", "In our tests on metals, r²SCAN made strong magnets' moments 14% too large on average, and gave moments to many that have no magnetic order, which can also shift a mixing energy.", "Without a U, r²SCAN's gap in a compound with moments on an open d shell can be several times too narrow, or missing.", "The cell holds only 2 Ti atoms, so it is a rough stand-in for a random alloy.", "The distances are means over each shared site's 4 nearest atoms."], "caution": "Some of these results are doubtful; see the notes after them.", "structure": {"cell": {"a": 6.134}, "sites": [[{"Hg": 0.933, "Ti": 0.067}, "4a", 0, 0, 0], ["Se", "4c", 0.25, 0.25, 0.25]], "relaxed_in": "r²SCAN+rVV10", "starting_structure": "one between the relaxed HgSe and TiSe, both begun in the structure of HgSe, which is a measured one from the Crystallography Open Database"}, "values": {"mixing_energy_meV_per_atom": -6.5, "interaction_parameter_eV_per_shared_site": -0.207, "formation_energy_eV_per_atom": -0.276, "net_spin_moment_μB_per_atom": 0.05, "mean_sizes_of_spin_moments_in_atomic_spheres_μB": {"Ti": 1.08}, "density_g_per_cm3": 7.75, "volume_Å3_per_atom": 28.85, "volume_above_vegards_law_percent": 0.4, "mean_nearest_neighbour_distances_Å": {"Hg–Se": 2.67, "Ti–Se": 2.52}}, "ground_state": {"method": "r²SCAN+rVV10", "program": "dft", "energy_above_hull_meV_per_atom": 74}, "notes_on_the_results": {"notes": ["By a learned potential, TiSe would distort in this structure and gain 238 meV per atom. Its energy and volume leave that out, while the alloy's cell was free to distort, so the mixing energy may be too low, and the departure from Vegard's law may be the distortion's.", "Among measured and predicted phases the hull is of HgSe (P3_221), TiSe2 (P-3m1) and Hg, and lies 80 meV per atom below the end members in this structure, from which the mixing energy is taken.", "The mixing energy takes the end members on the cell's own k-points, and would be −6.5 meV per atom with them on their usual meshes. In our tests on small cells of metals, the k-points left errors of up to 4 meV per atom in the mixing energy.", "The structure is the supercell's average, in HgSe's symmetry, and the atoms lie up to 0.27 Å from its sites. A learned potential took the relaxation's first steps, and DFT finished it.", "The formation energy is relative to solid Hg, ω-Ti (lower in r²SCAN+rVV10 than its usual form) and trigonal Se.", "The HgSe on the hull lies 24 meV per atom below its usual form, which is in space group F-43m (COD 9000047)."]}, "run_times": {"this_property": ["The learned potential PET-MAD, first guess at the structure, which DFT may not use, 2 runs (2 atoms): 10 to 11 s each on 4 vCPUs.", "r²SCAN+rVV10 single point, 4 runs (2 atoms): from 5 s (6×6×6 k-mesh, spin-polarised) to 7 s (1,024 k-points, spin-polarised, light settings) on 4 vCPUs (AMD EPYC), summing to 22 s.", "r²SCAN+rVV10 relaxation, 2 runs (2 atoms): 11 s (12×12×12 k-mesh, 5 steps) and 12 s (15×15×15 k-mesh, 3 steps) on 4 vCPUs (AMD EPYC).", "r²SCAN+rVV10 single point with band energies, 3 runs (2 atoms, 9×9×9 k-mesh): from 5 s (bands at 2 k-points) to 9 s (bands at 413 k-points) on 4 vCPUs (AMD EPYC), summing to 21 s.", "r²SCAN+rVV10 single point with density of states (2 atoms, 13×13×13 k-mesh): 7 s on 4 vCPUs (AMD EPYC).", "r²SCAN+rVV10+SOC single point with density of states (2 atoms, 13×13×13 k-mesh): 27 s on 4 vCPUs (AMD EPYC).", "r²SCAN+rVV10+SOC single point with band energies (2 atoms, 13×13×13 k-mesh, bands at 7 k-points): 14 s on 4 vCPUs (AMD EPYC).", "r²SCAN+rVV10 single point, 24 runs: from 3 s (2 atoms, 10×10×10 k-mesh, light settings) to 56 s (2 atoms, 1,920 k-points, spin-polarised) on 4 vCPUs, summing to 3.9 min.", "r²SCAN+rVV10 single point, 4 runs (spin-polarised): from 9 s (8 atoms, 432 k-points) to 23 min (60 atoms, 4×4×4 k-mesh) on 16 vCPUs (Intel Xeon), summing to 24 min.", "r²SCAN+rVV10 relaxation, 4 runs (spin-polarised): from 8 s (2 atoms, 9×9×9 k-mesh, 2 steps) to 24 s (2 atoms, 2,000 k-points, 6 steps) on 4 vCPUs (Intel Xeon), summing to 61 s.", "r²SCAN+rVV10 relaxation, 8 runs (spin-polarised): from 5 s (2 atoms, 16×16×16 k-mesh, 2 steps) to 18 min (60 atoms, 3×3×3 k-mesh, 4 steps) on 16 vCPUs, summing to 24 min.", "r²SCAN+rVV10 single point with band energies, 2 runs (2 atoms, 16×16×16 k-mesh, spin-polarised): 16 s (bands at 10 k-points) and 19 s (bands at 145 k-points) on 4 vCPUs (Intel Xeon).", "The learned potential PET-OMat, relaxations of the shaken end members, with the choice of their supercell (60 atoms): 1.8 min on 4 vCPUs (AMD EPYC).", "icet and the learned potential PET-OMat, search for a special quasirandom structure, and its relaxation to start DFT from (60 atoms): 28 s on 4 vCPUs (AMD EPYC).", "r²SCAN+rVV10 relaxation, unconverged, 2 runs (60 atoms, 3×3×3 k-mesh, spin-polarised, 6 steps): 23 to 30 min each on 16 vCPUs (Intel Xeon).", "Together these used 27 vCPU-hours.", "Of these, the runs added for a random alloy's supercell (methods run: a learned potential, r²SCAN+rVV10) used 27 vCPU-hours.", "A calculation may also rest on runs that weren't added for it.", "Its runs, timed or not, include those on its pure end members."]}}